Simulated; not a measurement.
{"formula": "CaGa2O4", "space_group": "Pna2_1", "property": "self-trapping of a carrier as a small polaron", "of": {"carrier": "electron"}, "method": {"name": "r²SCAN supercell at one k-point, searched from several distortions in PBEsol, with the carrier's self-interaction avoided by taking its energy from an orbital of the distorted, neutral cell and its forces from a run with a twentieth of it, and corrected for the cell's size", "program": "VASP 6.6.1, with our DFT code for the permittivities, and pydefect 0.10.1 for the correction", "known_error": "In 34 cases in oxides and halides, of which only three were free holes, it agreed with measurement on whether a carrier traps itself."}, "notes": ["A starting distortion around a single atom was calculated for Ga, and for no other element. A lower state may have been missed, since the starting structures covered three of the four sites of Ga.", "Only a few of the crystal's bonds and sites were distorted, so a trap elsewhere isn't ruled out.", "The remaining notes are on the crystal's structure and ground state.", "The gap in r²SCAN is typically 20 to 30% too narrow, by our tests."], "structure": {"cell": {"a": 10.329, "b": 7.727, "c": 9.133}, "sites": [["Ca", "4a", 0.1144, 0.0027, 0], ["Ca", "4a", 0.1796, 0.4933, 0.0482], ["Ga", "4a", 0.094, 0.6853, 0.6717], ["Ga", "4a", 0.1166, 0.2838, 0.6729], ["Ga", "4a", 0.129, 0.6917, 0.3448], ["Ga", "4a", 0.1517, 0.2399, 0.3458], ["O", "4a", 0.0314, 0.4764, 0.6081], ["O", "4a", 0.0423, 0.2404, 0.8529], ["O", "4a", 0.047, 0.1729, 0.1944], ["O", "4a", 0.0921, 0.1338, 0.5157], ["O", "4a", 0.1798, 0.6578, 0.8443], ["O", "4a", 0.1974, 0.4706, 0.3193], ["O", "4a", 0.2058, 0.7455, 0.5223], ["O", "4a", 0.2037, 0.7946, 0.1789]], "relaxed_in": "r²SCAN", "starting_structure": "a measured one from the Crystallography Open Database"}, "values": {"trapping_energy_eV": 0.0}, "ground_state": {"method": "r²SCAN", "program": "our DFT code", "energy_above_hull_meV_per_atom": 0, "magnetic_order": "none"}, "notes_on_the_results": {"notes": ["The supercell has 112 atoms, and its images lie 12.0 Å apart. In that cell, at one mean-value k-point, away from Γ, VASP relaxed four starting distortions with PBEsol, in which none bound the electron, and then the likeliest of them with r²SCAN. In r²SCAN, at that k-point, the undistorted cell's lowest empty orbital is 57% on O, 36% on Ga and 6% on Ca, counting only what lies within spheres about the atoms, which would miss much of it if it is s-like.", "No self-trapped electron was found. Held on and around one Ga (one with 4 O neighbours), it costs 0.51 eV more than a free electron at the conduction-band bottom, and is on the verge of spreading out. So the trapping energy is given as 0. A large polaron, wider than the cell, isn't ruled out."]}, "run_times": {"this_property": ["Our DFT code, r²SCAN single point (56 atoms, 3×3×3 k-mesh): 32 s on 4 vCPUs (AMD EPYC 9R05).", "Our DFT code, r²SCAN DFPT Γ-point phonons, permittivity and Born charges with their ground state (56 atoms, 3×3×3 k-mesh, further k-points of its own for the field's response): 15 min on 16 vCPUs (Intel Xeon).", "pydefect, finite-size charge corrections: 5 s on 4 vCPUs (AMD EPYC)."]}}